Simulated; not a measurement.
{"formula": "W5N6", "space_group": "P6_3/mcm", "property": "shifts of the vibrations at Γ with pressure", "method": {"name": "harmonic modes at Γ, from force constants by perturbation theory in r²SCAN, in cells with 2% less and more volume, with the shape and atoms relaxed", "program": "The DFT code, with our own scripts for the modes and their slopes", "known_error": "In our only test on a metal, Sb, the slope was nearly twice the measured one, while in 14 insulators without moments, half of 62 measured slopes, all under 10 cm⁻¹ per GPa, were met within 0.4."}, "notes": ["A Grüneisen parameter is −d ln ν/d ln V, and a slope is that times the frequency over the bulk modulus, both at zero pressure and 0 K.", "In our tests, two codes' Grüneisen parameters differed by up to 0.15 for lines above 170 cm⁻¹, and mostly by up to 0.4 for those from 90 to 150, and none under 90 was compared. For a line near 90 cm⁻¹ that pressure softens fast, they were −5.9 and −4.4.", "In our tests on 20 non-magnetic metals in r²SCAN, 1.5 times the k-points along each axis changed the highest line's Grüneisen parameter by 3% or less in 18, and by 10 and 14% in the other two.", "The k-points can move a metal's low modes far: in our tests a denser mesh raised one by half in one metal, and made a large imaginary one real in another.", "The values leave out spin–orbit coupling."], "caution": "Some of these results are doubtful; see the notes after them.", "structure": {"cell": {"a": 4.876, "c": 11.231}, "sites": [["W", "2a", 0, 0, 0.25], ["W", "4c", "1/3", "2/3", 0.25], ["W", "4d", "1/3", "2/3", 0], ["N", "12k", 0.3331, 0, 0.1311]], "relaxed_in": "r²SCAN", "starting_structure": "a calculated one from the Open Quantum Materials Database"}, "values": {"highest_mode_slope_cm-1_per_GPa": 3.1, "highest_mode_gruneisen_parameter": 1.54, "least_gruneisen_parameter_of_modes_from_50_cm-1": 0.74, "modes": [{"frequency_cm-1": 102, "symmetry": "E2g", "allowed_in": "Raman", "gruneisen_parameter": 1.8, "slope_cm-1_per_GPa": 0.5, "kinetic_energy_and_motion": "W 92%"}, {"frequency_cm-1": 118, "symmetry": "E2u", "allowed_in": "neither Raman nor infrared", "gruneisen_parameter": 2.2, "slope_cm-1_per_GPa": 0.8, "kinetic_energy_and_motion": "W 99%"}, {"frequency_cm-1": 149, "symmetry": "E1u", "allowed_in": "infrared", "gruneisen_parameter": 2.4, "slope_cm-1_per_GPa": 1.0, "kinetic_energy_and_motion": "W 99%"}, {"frequency_cm-1": 163, "symmetry": "B2g", "allowed_in": "neither Raman nor infrared", "gruneisen_parameter": 1.9, "slope_cm-1_per_GPa": 0.9, "kinetic_energy_and_motion": "W 91%"}, {"frequency_cm-1": 170, "symmetry": "E1g", "allowed_in": "Raman", "gruneisen_parameter": 2.48, "slope_cm-1_per_GPa": 1.2, "kinetic_energy_and_motion": "W 100%"}, {"frequency_cm-1": 171, "symmetry": "E2g", "allowed_in": "Raman", "gruneisen_parameter": 2.35, "slope_cm-1_per_GPa": 1.1, "kinetic_energy_and_motion": "W 100%"}, {"frequency_cm-1": 181, "symmetry": "B1g", "allowed_in": "neither Raman nor infrared", "gruneisen_parameter": 1.96, "slope_cm-1_per_GPa": 1.0, "kinetic_energy_and_motion": "W 99%"}, {"frequency_cm-1": 205, "symmetry": "A2u", "allowed_in": "infrared", "gruneisen_parameter": 1.1, "slope_cm-1_per_GPa": 0.6, "kinetic_energy_and_motion": "W 99%"}, {"frequency_cm-1": 215, "symmetry": "B1u", "allowed_in": "neither Raman nor infrared", "gruneisen_parameter": 1.62, "slope_cm-1_per_GPa": 1.0, "kinetic_energy_and_motion": "W 99%"}, {"frequency_cm-1": 217, "symmetry": "A1u", "allowed_in": "neither Raman nor infrared", "gruneisen_parameter": 1.1, "slope_cm-1_per_GPa": 0.7, "kinetic_energy_and_motion": "W 97%"}, {"frequency_cm-1": 220, "symmetry": "A2g", "allowed_in": "neither Raman nor infrared", "gruneisen_parameter": 1.84, "slope_cm-1_per_GPa": 1.1, "kinetic_energy_and_motion": "W 100%"}, {"frequency_cm-1": 223, "symmetry": "B2g", "allowed_in": "neither Raman nor infrared", "gruneisen_parameter": 0.93, "slope_cm-1_per_GPa": 0.6, "kinetic_energy_and_motion": "W 98%"}, {"frequency_cm-1": 236, "symmetry": "B1g", "allowed_in": "neither Raman nor infrared", "gruneisen_parameter": 1.21, "slope_cm-1_per_GPa": 0.8, "kinetic_energy_and_motion": "W 97%"}, {"frequency_cm-1": 259, "symmetry": "E1u", "allowed_in": "infrared", "gruneisen_parameter": 1.07, "slope_cm-1_per_GPa": 0.8, "kinetic_energy_and_motion": "W 98%"}, {"frequency_cm-1": 259, "symmetry": "E2g", "allowed_in": "Raman", "gruneisen_parameter": 1.1, "slope_cm-1_per_GPa": 0.8, "kinetic_energy_and_motion": "W 98%"}, {"frequency_cm-1": 263, "symmetry": "A2u", "allowed_in": "infrared", "gruneisen_parameter": 1.74, "slope_cm-1_per_GPa": 1.3, "kinetic_energy_and_motion": "W 96%"}, {"frequency_cm-1": 263, "symmetry": "E1u", "allowed_in": "infrared", "gruneisen_parameter": 1.39, "slope_cm-1_per_GPa": 1.0, "kinetic_energy_and_motion": "W 99%"}, {"frequency_cm-1": 266, "symmetry": "E2g", "allowed_in": "Raman", "gruneisen_parameter": 1.39, "slope_cm-1_per_GPa": 1.1, "kinetic_energy_and_motion": "W 99%"}, {"frequency_cm-1": 499, "symmetry": "E2u", "allowed_in": "neither Raman nor infrared", "gruneisen_parameter": 1.32, "slope_cm-1_per_GPa": 1.9, "kinetic_energy_and_motion": "N 99%; stretches W–N"}, {"frequency_cm-1": 500, "symmetry": "E1g", "allowed_in": "Raman", "gruneisen_parameter": 0.95, "slope_cm-1_per_GPa": 1.4, "kinetic_energy_and_motion": "N 100%; stretches W–N"}, {"frequency_cm-1": 540, "symmetry": "E1u", "allowed_in": "infrared", "gruneisen_parameter": 1.51, "slope_cm-1_per_GPa": 2.3, "kinetic_energy_and_motion": "N 93%; stretches W–N"}, {"frequency_cm-1": 545, "symmetry": "E2u", "allowed_in": "neither Raman nor infrared", "gruneisen_parameter": 1.25, "slope_cm-1_per_GPa": 1.9, "kinetic_energy_and_motion": "N 100%; stretches W–N"}, {"frequency_cm-1": 546, "symmetry": "E2g", "allowed_in": "Raman", "gruneisen_parameter": 0.87, "slope_cm-1_per_GPa": 1.3, "kinetic_energy_and_motion": "N 93%; stretches W–N"}, {"frequency_cm-1": 558, "symmetry": "E1u", "allowed_in": "infrared", "gruneisen_parameter": 0.74, "slope_cm-1_per_GPa": 1.2, "kinetic_energy_and_motion": "N 96%"}, {"frequency_cm-1": 568, "symmetry": "E1g", "allowed_in": "Raman", "gruneisen_parameter": 1.71, "slope_cm-1_per_GPa": 2.8, "kinetic_energy_and_motion": "N 100%; stretches W–N"}, {"frequency_cm-1": 573, "symmetry": "A2u", "allowed_in": "infrared", "gruneisen_parameter": 1.24, "slope_cm-1_per_GPa": 2.0, "kinetic_energy_and_motion": "N 97%"}, {"frequency_cm-1": 575, "symmetry": "E2g", "allowed_in": "Raman", "gruneisen_parameter": 1.29, "slope_cm-1_per_GPa": 2.1, "kinetic_energy_and_motion": "N 97%; stretches W–N"}, {"frequency_cm-1": 588, "symmetry": "B2g", "allowed_in": "neither Raman nor infrared", "gruneisen_parameter": 0.98, "slope_cm-1_per_GPa": 1.6, "kinetic_energy_and_motion": "N 95%"}, {"frequency_cm-1": 590, "symmetry": "A2g", "allowed_in": "neither Raman nor infrared", "gruneisen_parameter": 1.29, "slope_cm-1_per_GPa": 2.2, "kinetic_energy_and_motion": "N 100%; stretches W–N"}, {"frequency_cm-1": 598, "symmetry": "B1u", "allowed_in": "neither Raman nor infrared", "gruneisen_parameter": 1.05, "slope_cm-1_per_GPa": 1.8, "kinetic_energy_and_motion": "N 100%"}, {"frequency_cm-1": 609, "symmetry": "B1g", "allowed_in": "neither Raman nor infrared", "gruneisen_parameter": 1.37, "slope_cm-1_per_GPa": 2.4, "kinetic_energy_and_motion": "N 96%; stretches W–N"}, {"frequency_cm-1": 617, "symmetry": "A1g", "allowed_in": "Raman", "gruneisen_parameter": 0.91, "slope_cm-1_per_GPa": 1.6, "kinetic_energy_and_motion": "N 100%"}, {"frequency_cm-1": 620, "symmetry": "E1g", "allowed_in": "Raman", "gruneisen_parameter": 1.63, "slope_cm-1_per_GPa": 2.9, "kinetic_energy_and_motion": "N 100%; stretches W–N"}, {"frequency_cm-1": 620, "symmetry": "A1u", "allowed_in": "neither Raman nor infrared", "gruneisen_parameter": 1.35, "slope_cm-1_per_GPa": 2.4, "kinetic_energy_and_motion": "N 97%; stretches W–N"}, {"frequency_cm-1": 627, "symmetry": "B2u", "allowed_in": "neither Raman nor infrared", "gruneisen_parameter": 1.3, "slope_cm-1_per_GPa": 2.3, "kinetic_energy_and_motion": "N 100%; stretches W–N"}, {"frequency_cm-1": 640, "symmetry": "A2u", "allowed_in": "infrared", "gruneisen_parameter": 1.59, "slope_cm-1_per_GPa": 2.9, "kinetic_energy_and_motion": "N 90%; stretches W–N"}, {"frequency_cm-1": 654, "symmetry": "E2g", "allowed_in": "Raman", "gruneisen_parameter": 1.74, "slope_cm-1_per_GPa": 3.2, "kinetic_energy_and_motion": "N 99%; stretches W–N"}, {"frequency_cm-1": 655, "symmetry": "E2u", "allowed_in": "neither Raman nor infrared", "gruneisen_parameter": 1.77, "slope_cm-1_per_GPa": 3.3, "kinetic_energy_and_motion": "N 100%; stretches W–N"}, {"frequency_cm-1": 661, "symmetry": "B1u", "allowed_in": "neither Raman nor infrared", "gruneisen_parameter": 1.42, "slope_cm-1_per_GPa": 2.7, "kinetic_energy_and_motion": "N 99%; stretches W–N"}, {"frequency_cm-1": 678, "symmetry": "E1u", "allowed_in": "infrared", "gruneisen_parameter": 1.74, "slope_cm-1_per_GPa": 3.4, "kinetic_energy_and_motion": "N 99%; stretches W–N"}, {"frequency_cm-1": 710, "symmetry": "B2g", "allowed_in": "neither Raman nor infrared", "gruneisen_parameter": 1.7, "slope_cm-1_per_GPa": 3.4, "kinetic_energy_and_motion": "N 95%; stretches W–N"}, {"frequency_cm-1": 713, "symmetry": "A1g", "allowed_in": "Raman", "gruneisen_parameter": 1.54, "slope_cm-1_per_GPa": 3.1, "kinetic_energy_and_motion": "N 100%; stretches W–N"}], "bulk_modulus_GPa": 352, "percent_change_of_axes_for_1_percent_of_volume": {"a": 0.34, "c": 0.32}}, "ground_state": {"method": "r²SCAN", "program": "dft", "energy_above_hull_meV_per_atom": 10, "magnetic_order": "none"}, "notes_on_the_results": {"notes": ["If it's really a metal, free electrons largely hide the infrared lines.", "A separate calculation of its harmonic spectrum, by frozen waves, found no imaginary mode at its own wavevectors."]}, "run_times": {"this_property": ["r²SCAN relaxation in a fixed cell, 5 runs (22 atoms, 500 k-points): from 6 s (1 step) to 44 s (3 steps) on 16 vCPUs, summing to 2.2 min.", "r²SCAN DFPT Γ-point phonons with their ground state, 3 runs (22 atoms, 500 k-points): 34 to 44 min each on 16 vCPUs (Intel Xeon), summing to 2.0 h.", "Together these used 32 vCPU-hours."]}}